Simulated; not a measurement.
{"material": "K(110) on Ni₂B(101) (CuAl₂ structure)", "family": "metal films on borides", "design": {"metal": "K(110)", "substrate": "Ni2B(101)"}, "interface": "K(110) on Ni₂B(101) (CuAl₂ structure)", "metal_structure": "bcc", "model": "A clean film on a clean face, at 0 K. It is strained to a common cell with at least six of its atoms to a layer, and never to a smaller one or a multiple of that, even where the two lattices match, so it usually meets the face at many different sites. The work of adhesion is the work to part them, or twice the metal's surface energy if that is less. The contact angle follows from it by the Young–Dupré equation.", "method": "r²SCAN+rVV10 with PAW at 450 eV, in the DFT code. The learned potential PET-MAD searched for the face's reconstruction and the film's placing, and DFT relaxed the lowest that it found, with the ceramic's lower half held and the film's outer layers rigid. There is no dipole correction. Each material's crystal and surface energy, and an insulator's band edges, were calculated once beforehand, and aren't among this design's timed runs.", "check_against_measurements": {"summary": "The work of adhesion was compared with published wetting, mostly read at second hand (Samsonov 1973, Passerone 2006 and 2007, and others). Nearly all is of liquid drops, whose works were divided by 0.78, the median ratio of the liquids' measured tensions to the calculated surface energies. On 18 pairs, changes were 1.21 J/m² off, against 1.36 for predicting none. All 18 were calculated to wet fully, though 13 were measured at over 90°, perhaps on oxidised faces. Each value is then twice the metal's surface energy, whatever the substrate. With one disputed pair, Cu on TiB₂, the method is no better than predicting no change. The height is unchecked. Those pairs are all on TiB₂, ZrB₂ and HfB₂, so the other borides are unchecked, as are films of Sb, Bi and compounds.", "properties": {"work of adhesion": {"bar": "missed, with an error in a change of 1.21 J/m² where at most 0.45 was allowed, and 55% of signs right where 80% were needed", "least_change_taken_as_resolved": "1.3 J/m²"}}}, "caution": "Some of these results are doubtful; see the notes after them.", "work_of_adhesion_J_per_m2": 0.26, "work_to_part_J_per_m2": 1.31, "work_to_part_before_sides_relax_J_per_m2": 1.39, "work_to_part_by_PET_MAD_J_per_m2": 1.1, "given_back_as_sides_relax_J_per_m2": {"film": 0.07, "ceramic": 0.02}, "contact_angle_degrees": 0, "metal_surface_energy_J_per_m2": 0.13, "ceramic_surface_energy_mean_of_both_faces_J_per_m2": 2.85, "first_layer_above_highest_ceramic_atom_angstrom": 2.31, "first_layer_to_nearest_ceramic_atom": {"K–Ni": {"least_angstrom": 2.97, "mean_angstrom": 3.07, "film_atoms": 7, "film_atoms_near_the_least": 7, "near_means_within_angstrom": 0.35}, "K–B": {"least_angstrom": 2.97, "mean_angstrom": 3.05, "film_atoms": 7, "film_atoms_near_the_least": 7, "near_means_within_angstrom": 0.35}}, "in_the_top_angstrom_of_a_cell_of_the_bare_face": "2 Ni and 1 B", "area_angstrom2": 143.2, "film_principal_strains": [0.0564, -0.0259], "angle_as_laid_between_film_shortest_in_plane_bond_and_face_shortest_repeat_degrees": 20.3, "k_mesh": [2, 2, 1], "crystals": ["Ni₂B is indexed in I4/mcm, with a = 4.919 Å, c = 4.199 Å, as DFT relaxed it. It started from the Crystallography Open Database's entry 1511265, which PET-MAD relaxed first."], "structure_relaxed_by_PET_MAD": {"cell_angstrom": [[-12.189, 0.0, 0.0], [-4.871, -11.746, 0.0], [0.0, 0.0, 33.383]], "elements": ["Ni", "Ni", "Ni", "Ni", "Ni", "Ni", "Ni", "Ni", "Ni", "B", "B", "B", "B", "B", "B", "B", "B", "B", "Ni", "Ni", "Ni", "Ni", "Ni", "Ni", "Ni", "Ni", "Ni", "Ni", "Ni", "Ni", "Ni", "Ni", "Ni", "Ni", "Ni", "Ni", "B", "B", "B", "B", "B", "B", "B", "B", "B", "Ni", "Ni", "Ni", "Ni", "Ni", "Ni", "Ni", "Ni", "Ni", "Ni", "Ni", "Ni", "Ni", "Ni", "Ni", "Ni", "Ni", "Ni", "B", "B", "B", "B", "B", "B", "B", "B", "B", "Ni", "Ni", "Ni", "Ni", "Ni", "Ni", "Ni", "Ni", "Ni", "Ni", "Ni", "Ni", "Ni", "Ni", "Ni", "Ni", "Ni", "Ni", "B", "B", "B", "B", "B", "B", "B", "B", "B", "Ni", "Ni", "Ni", "Ni", "Ni", "Ni", "Ni", "Ni", "Ni", "Ni", "Ni", "Ni", "Ni", "Ni", "Ni", "Ni", "Ni", "Ni", "B", "B", "B", "B", "B", "B", "B", "B", "B", "Ni", "Ni", "Ni", "Ni", "Ni", "Ni", "Ni", "Ni", "Ni", "Ni", "Ni", "Ni", "Ni", "Ni", "Ni", "Ni", "Ni", "Ni", "B", "B", "B", "B", "B", "B", "B", "B", "B", "Ni", "Ni", "Ni", "Ni", "Ni", "Ni", "Ni", "Ni", "Ni", "K", "K", "K", "K", "K", "K", "K", "K", "K", "K", "K", "K", "K", "K", "K", "K", "K", "K", "K", "K", "K", "K", "K", "K", "K", "K", "K", "K"], "positions_angstrom": [[-11.782, -4.434, 5.5], [-7.72, -4.434, 5.5], [-8.805, -0.518, 5.5], [-3.657, -4.434, 5.5], [-4.742, -0.518, 5.5], [-10.698, -8.349, 5.5], [-0.679, -0.518, 5.5], [-6.635, -8.349, 5.5], [-14.76, -8.349, 5.5], [-13.823, -4.924, 5.764], [-9.76, -4.924, 5.764], [-10.845, -1.009, 5.764], [-5.697, -4.924, 5.764], [-6.782, -1.009, 5.764], [-12.738, -8.839, 5.764], [-2.719, -1.009, 5.764], [-8.675, -8.839, 5.764], [-4.612, -8.839, 5.764], [-12.824, -6.798, 5.913], [-8.761, -6.798, 5.913], [-9.846, -2.883, 5.913], [-4.698, -6.798, 5.913], [-5.783, -2.883, 5.913], [-11.739, -10.714, 5.913], [-1.72, -2.883, 5.913], [-7.676, -10.714, 5.913], [-15.801, -10.714, 5.913], [-10.804, -6.208, 6.981], [-6.741, -6.208, 6.981], [-7.826, -2.293, 6.981], [-2.678, -6.208, 6.981], [-3.764, -2.293, 6.981], [-9.719, -10.124, 6.981], [-11.889, -2.293, 6.981], [-5.656, -10.124, 6.981], [-13.782, -10.124, 6.981], [-2.712, -4.103, 7.244], [-10.838, -4.103, 7.244], [-11.923, -0.188, 7.244], [-6.775, -4.103, 7.244], [-7.86, -0.188, 7.244], [-13.815, -8.019, 7.244], [-3.797, -0.188, 7.244], [-9.752, -8.019, 7.244], [-5.69, -8.019, 7.244], [-12.873, -4.63, 7.56], [-8.81, -4.63, 7.56], [-9.895, -0.715, 7.56], [-4.747, -4.63, 7.56], [-5.832, -0.715, 7.56], [-11.788, -8.545, 7.56], [-1.769, -0.715, 7.56], [-7.725, -8.545, 7.56], [-3.662, -8.545, 7.56], [-12.875, -6.707, 8.609], [-8.812, -6.707, 8.609], [-9.897, -2.791, 8.609], [-4.749, -6.707, 8.609], [-5.834, -2.791, 8.609], [-11.79, -10.622, 8.609], [-1.772, -2.791, 8.609], [-7.727, -10.622, 8.609], [-15.853, -10.622, 8.609], [-10.838, -7.207, 8.866], [-6.776, -7.207, 8.866], [-7.861, -3.292, 8.866], [-14.901, -7.207, 8.866], [-3.798, -3.292, 8.866], [-9.753, -11.122, 8.866], [-11.924, -3.292, 8.866], [-5.69, -11.122, 8.866], [-13.816, -11.122, 8.866], [-10.896, -5.115, 9.126], [-6.833, -5.115, 9.126], [-7.918, -1.2, 9.126], [-2.77, -5.115, 9.126], [-3.856, -1.2, 9.126], [-9.811, -9.03, 9.126], [-11.981, -1.2, 9.126], [-5.748, -9.03, 9.126], [-13.874, -9.03, 9.126], [-12.953, -4.544, 10.234], [-8.889, -4.545, 10.226], [-9.976, -0.626, 10.23], [-4.825, -4.547, 10.23], [-5.911, -0.627, 10.222], [-11.867, -8.456, 10.228], [-1.848, -0.63, 10.228], [-7.803, -8.456, 10.229], [-3.742, -8.459, 10.234], [-11.935, -6.373, 10.496], [-7.868, -6.372, 10.489], [-8.957, -2.457, 10.482], [-3.804, -6.376, 10.49], [-4.891, -2.46, 10.484], [-10.848, -10.284, 10.482], [-13.02, -2.462, 10.489], [-6.782, -10.288, 10.486], [-14.913, -10.292, 10.488], [-13.955, -6.878, 10.73], [-9.895, -6.873, 10.727], [-10.982, -2.961, 10.726], [-5.827, -6.875, 10.73], [-6.918, -2.961, 10.722], [-12.874, -10.787, 10.725], [-2.85, -2.966, 10.729], [-8.809, -10.784, 10.724], [-4.743, -10.79, 10.732], [-10.978, -5.039, 11.783], [-6.905, -5.035, 11.775], [-7.998, -1.12, 11.771], [-2.854, -5.043, 11.786], [-3.926, -1.118, 11.765], [-9.888, -8.946, 11.777], [-12.07, -1.126, 11.777], [-5.826, -8.951, 11.782], [-13.966, -8.957, 11.778], [-13.05, -5.558, 12.123], [-8.986, -5.552, 12.113], [-10.079, -1.636, 12.116], [-4.915, -5.547, 12.127], [-5.993, -1.63, 12.094], [-11.969, -9.466, 12.118], [-1.942, -1.637, 12.127], [-7.888, -9.457, 12.112], [-16.031, -9.469, 12.134], [-11.984, -7.369, 12.392], [-7.918, -7.349, 12.382], [-9.026, -3.441, 12.368], [-3.857, -7.356, 12.393], [-4.93, -3.433, 12.377], [-10.907, -11.269, 12.366], [-13.077, -3.445, 12.393], [-6.821, -11.264, 12.376], [-14.969, -11.281, 12.395], [-14.022, -6.774, 13.508], [-9.962, -6.767, 13.485], [-11.053, -2.862, 13.492], [-5.899, -6.754, 13.494], [-6.986, -2.84, 13.428], [-12.941, -10.702, 13.484], [-2.921, -2.839, 13.513], [-8.875, -10.676, 13.441], [-4.81, -10.677, 13.524], [-14.121, -4.739, 13.64], [-10.066, -4.724, 13.661], [-11.144, -0.832, 13.628], [-5.989, -4.718, 13.639], [-7.08, -0.809, 13.643], [-13.038, -8.67, 13.619], [-3.01, -0.812, 13.612], [-8.973, -8.644, 13.644], [-4.91, -8.643, 13.642], [-12.07, -5.216, 13.85], [-8.024, -5.138, 13.829], [-9.083, -1.336, 13.835], [-3.953, -5.156, 13.864], [-5.04, -1.242, 13.827], [-10.974, -9.166, 13.842], [-0.968, -1.256, 13.858], [-6.926, -9.092, 13.853], [-15.044, -9.116, 13.86], [-16.162, -7.198, 16.201], [-12.018, -7.486, 16.182], [-7.464, -11.098, 16.211], [-14.86, -11.383, 16.189], [-10.622, -14.704, 16.24], [-17.932, -15.096, 16.18], [-8.033, -6.974, 16.16], [-6.098, -5.239, 20.367], [-13.7, -6.616, 20.424], [-9.279, -8.496, 20.33], [-16.895, -10.038, 20.316], [-12.231, -11.808, 20.317], [-19.998, -13.574, 20.381], [-15.374, -15.007, 20.289], [-17.505, -7.555, 24.134], [-12.977, -9.233, 24.134], [-8.449, -10.911, 24.134], [-16.11, -12.589, 24.134], [-11.582, -14.267, 24.134], [-19.243, -15.945, 24.134], [-9.844, -5.877, 24.134], [-6.014, -5.038, 27.883], [-13.675, -6.716, 27.883], [-9.147, -8.394, 27.883], [-16.807, -10.072, 27.883], [-12.28, -11.75, 27.883], [-19.94, -13.428, 27.883], [-15.412, -15.106, 27.883]]}, "structure_relaxed_by_DFT": {"cell_angstrom": [[-12.189, 0.0, 0.0], [-4.871, -11.746, 0.0], [0.0, 0.0, 33.383]], "elements": ["Ni", "Ni", "Ni", "Ni", "Ni", "Ni", "Ni", "Ni", "Ni", "B", "B", "B", "B", "B", "B", "B", "B", "B", "Ni", "Ni", "Ni", "Ni", "Ni", "Ni", "Ni", "Ni", "Ni", "Ni", "Ni", "Ni", "Ni", "Ni", "Ni", "Ni", "Ni", "Ni", "B", "B", "B", "B", "B", "B", "B", "B", "B", "Ni", "Ni", "Ni", "Ni", "Ni", "Ni", "Ni", "Ni", "Ni", "Ni", "Ni", "Ni", "Ni", "Ni", "Ni", "Ni", "Ni", "Ni", "B", "B", "B", "B", "B", "B", "B", "B", "B", "Ni", "Ni", "Ni", "Ni", "Ni", "Ni", "Ni", "Ni", "Ni", "Ni", "Ni", "Ni", "Ni", "Ni", "Ni", "Ni", "Ni", "Ni", "B", "B", "B", "B", "B", "B", "B", "B", "B", "Ni", "Ni", "Ni", "Ni", "Ni", "Ni", "Ni", "Ni", "Ni", "Ni", "Ni", "Ni", "Ni", "Ni", "Ni", "Ni", "Ni", "Ni", "B", "B", "B", "B", "B", "B", "B", "B", "B", "Ni", "Ni", "Ni", "Ni", "Ni", "Ni", "Ni", "Ni", "Ni", "Ni", "Ni", "Ni", "Ni", "Ni", "Ni", "Ni", "Ni", "Ni", "B", "B", "B", "B", "B", "B", "B", "B", "B", "Ni", "Ni", "Ni", "Ni", "Ni", "Ni", "Ni", "Ni", "Ni", "K", "K", "K", "K", "K", "K", "K", "K", "K", "K", "K", "K", "K", "K", "K", "K", "K", "K", "K", "K", "K", "K", "K", "K", "K", "K", "K", "K"], "positions_angstrom": [[-11.782, -4.434, 5.5], [-7.72, -4.434, 5.5], [-8.805, -0.518, 5.5], [-3.657, -4.434, 5.5], [-4.742, -0.518, 5.5], [-10.698, -8.349, 5.5], [-0.679, -0.518, 5.5], [-6.635, -8.349, 5.5], [-14.76, -8.349, 5.5], [-13.823, -4.924, 5.764], [-9.76, -4.924, 5.764], [-10.845, -1.009, 5.764], [-5.697, -4.924, 5.764], [-6.782, -1.009, 5.764], [-12.738, -8.839, 5.764], [-2.719, -1.009, 5.764], [-8.675, -8.839, 5.764], [-4.612, -8.839, 5.764], [-12.824, -6.798, 5.913], [-8.761, -6.798, 5.913], [-9.846, -2.883, 5.913], [-4.698, -6.798, 5.913], [-5.783, -2.883, 5.913], [-11.739, -10.714, 5.913], [-1.72, -2.883, 5.913], [-7.676, -10.714, 5.913], [-15.801, -10.714, 5.913], [-10.804, -6.208, 6.981], [-6.741, -6.208, 6.981], [-7.826, -2.293, 6.981], [-2.678, -6.208, 6.981], [-3.764, -2.293, 6.981], [-9.719, -10.124, 6.981], [-11.889, -2.293, 6.981], [-5.656, -10.124, 6.981], [-13.782, -10.124, 6.981], [-2.712, -4.103, 7.244], [-10.838, -4.103, 7.244], [-11.923, -0.188, 7.244], [-6.775, -4.103, 7.244], [-7.86, -0.188, 7.244], [-13.815, -8.019, 7.244], [-3.797, -0.188, 7.244], [-9.752, -8.019, 7.244], [-5.69, -8.019, 7.244], [-12.873, -4.63, 7.56], [-8.81, -4.63, 7.56], [-9.895, -0.715, 7.56], [-4.747, -4.63, 7.56], [-5.832, -0.715, 7.56], [-11.788, -8.545, 7.56], [-1.769, -0.715, 7.56], [-7.725, -8.545, 7.56], [-3.662, -8.545, 7.56], [-12.875, -6.707, 8.609], [-8.812, -6.707, 8.609], [-9.897, -2.791, 8.609], [-4.749, -6.707, 8.609], [-5.834, -2.791, 8.609], [-11.79, -10.622, 8.609], [-1.772, -2.791, 8.609], [-7.727, -10.622, 8.609], [-15.853, -10.622, 8.609], [-10.838, -7.207, 8.866], [-6.776, -7.207, 8.866], [-7.861, -3.292, 8.866], [-14.901, -7.207, 8.866], [-3.798, -3.292, 8.866], [-9.753, -11.122, 8.866], [-11.924, -3.292, 8.866], [-5.69, -11.122, 8.866], [-13.816, -11.122, 8.866], [-10.896, -5.115, 9.126], [-6.833, -5.115, 9.126], [-7.918, -1.2, 9.126], [-2.77, -5.115, 9.126], [-3.856, -1.2, 9.126], [-9.811, -9.03, 9.126], [-11.981, -1.2, 9.126], [-5.748, -9.03, 9.126], [-13.874, -9.03, 9.126], [-12.954, -4.548, 10.223], [-8.888, -4.55, 10.215], [-9.977, -0.63, 10.219], [-4.825, -4.548, 10.222], [-5.91, -0.63, 10.213], [-11.867, -8.459, 10.22], [-1.847, -0.632, 10.22], [-7.803, -8.457, 10.223], [-3.74, -8.461, 10.226], [-11.925, -6.382, 10.467], [-7.859, -6.38, 10.463], [-8.95, -2.464, 10.458], [-3.796, -6.382, 10.465], [-4.88, -2.467, 10.456], [-10.84, -10.292, 10.462], [-13.01, -2.468, 10.462], [-6.771, -10.294, 10.459], [-14.902, -10.299, 10.462], [-13.945, -6.88, 10.73], [-9.884, -6.876, 10.725], [-10.974, -2.966, 10.721], [-5.816, -6.876, 10.728], [-6.906, -2.961, 10.72], [-12.863, -10.792, 10.721], [-2.838, -2.967, 10.728], [-8.796, -10.786, 10.723], [-4.731, -10.794, 10.73], [-10.979, -5.044, 11.762], [-6.907, -5.038, 11.756], [-7.998, -1.122, 11.754], [-2.852, -5.046, 11.766], [-3.928, -1.122, 11.747], [-9.888, -8.95, 11.758], [-12.064, -1.131, 11.758], [-5.823, -8.955, 11.759], [-13.959, -8.964, 11.756], [-13.028, -5.569, 12.096], [-8.965, -5.564, 12.086], [-10.054, -1.649, 12.083], [-4.896, -5.555, 12.103], [-5.974, -1.638, 12.075], [-11.941, -9.481, 12.091], [-1.92, -1.646, 12.099], [-7.868, -9.463, 12.092], [-16.005, -9.479, 12.108], [-11.966, -7.384, 12.376], [-7.898, -7.359, 12.372], [-9.006, -3.456, 12.344], [-3.838, -7.365, 12.376], [-4.91, -3.442, 12.36], [-10.886, -11.284, 12.348], [-13.057, -3.457, 12.373], [-6.801, -11.271, 12.358], [-14.946, -11.295, 12.376], [-14.005, -6.794, 13.478], [-9.948, -6.787, 13.452], [-11.036, -2.887, 13.453], [-5.882, -6.773, 13.468], [-6.973, -2.865, 13.39], [-12.921, -10.728, 13.452], [-2.901, -2.861, 13.482], [-8.858, -10.7, 13.412], [-4.788, -10.7, 13.493], [-14.094, -4.764, 13.582], [-10.043, -4.747, 13.602], [-11.116, -0.857, 13.572], [-5.969, -4.742, 13.576], [-7.055, -0.837, 13.591], [-13.012, -8.696, 13.561], [-2.984, -0.834, 13.551], [-8.944, -8.671, 13.583], [-4.882, -8.67, 13.578], [-12.047, -5.25, 13.825], [-8.005, -5.168, 13.81], [-9.062, -1.379, 13.812], [-3.93, -5.185, 13.842], [-5.014, -1.272, 13.811], [-10.949, -9.198, 13.825], [-0.944, -1.284, 13.832], [-6.894, -9.124, 13.834], [-15.013, -9.144, 13.837], [-16.252, -7.269, 16.157], [-12.122, -7.564, 16.161], [-7.489, -11.186, 16.181], [-14.874, -11.413, 16.144], [-10.654, -14.818, 16.189], [-17.954, -15.136, 16.137], [-8.139, -7.036, 16.121], [-6.072, -5.169, 20.394], [-13.752, -6.676, 20.421], [-9.226, -8.481, 20.395], [-16.897, -10.085, 20.308], [-12.243, -11.777, 20.254], [-19.973, -13.551, 20.384], [-15.354, -15.121, 20.194], [-17.504, -7.558, 24.12], [-12.976, -9.236, 24.12], [-8.448, -10.914, 24.12], [-16.109, -12.592, 24.12], [-11.581, -14.27, 24.12], [-19.242, -15.948, 24.12], [-9.843, -5.88, 24.12], [-6.013, -5.041, 27.869], [-13.673, -6.719, 27.869], [-9.146, -8.397, 27.869], [-16.806, -10.075, 27.869], [-12.278, -11.753, 27.869], [-19.939, -13.431, 27.869], [-15.411, -15.109, 27.869]]}, "work_of_adhesion_is_capped": "The calculated work to part is larger than the metal's own work of cohesion, so the work of adhesion is the latter. The work to part is the interface's, and a margin of under about 0.1 J/m² doesn't settle which would break first.", "notes_on_the_results": {"warnings": ["The first layer's atoms have moved sideways against one another by 1.0 Å in rms, so that layer has turned or rearranged under the rest of the film, and the results are for that structure. In PET-MAD this placing takes 1.10 J/m² to part, against a median of 1.09 for all 16."]}, "run_times": ["search of a film's placings with PET-MAD (190 atoms): 173 s on 16 vCPUs (AMD EPYC).", "r²SCAN+rVV10 relaxation of a slab, 5 runs (28 to 190 atoms): 25 to 596 s each on 16 vCPUs (AMD EPYC, Intel Xeon)."]}